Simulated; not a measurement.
{"formula": "LaRh2Sn4", "space_group": "Pnma", "property": "surface energy and work function", "of": {"face": "(1 0 1)", "termination": "Sn, with Sn at 0.14 Å, Sn at 0.26 Å and 2 La at 0.39 Å beneath it as cut"}, "method": {"name": "r²SCAN on a slab", "program": "dft", "known_error": "In our r²SCAN tests, work functions were 0.2 eV too low on average and up to 0.7 (37 faces of 16 crystals), and five elements' mean surface energies within 21% of measurement; compounds' are untested."}, "notes": ["The surface stress is rough: in our test on one face of a metal, it went from 0.8 to 1.9 N/m with the mesh and the thickness.", "The cut breaks 17.6 La–Sn (3.21 to 3.71 Å), 8.8 Rh–Sn (2.73 to 2.87 Å), 8.8 Sn–Sn (3.21 to 3.27 Å) and 6.6 La–Rh (3.53 to 3.74 Å) bonds per nm², for the two new faces together.", "The slab is bare and stoichiometric. A learned potential (PET-OMat) chose its cut and starting positions, from which r²SCAN relaxed it. A reconstruction may have been missed, and no other thickness was tried.", "The values leave out spin–orbit coupling."], "values": {"surface_energy_J_per_m2": 1.08, "work_function_eV": 3.53, "tensile_surface_stress_averaged_over_directions_N_per_m": 2.1, "outer_atoms_move_out_from_slab_middle_A": {"Sn": 0.01}}, "structure": {"cell": {"a": 18.62, "b": 4.544, "c": 7.204}, "sites": [["La", "4c", 0.1413, 0.25, 0.0002], ["Rh", "4c", 0.2122, 0.25, 0.5149], ["Rh", "4c", 0.4663, 0.25, 0.7525], ["Sn", "4c", 0.0673, 0.25, 0.478], ["Sn", "4c", 0.3039, 0.25, 0.2199], ["Sn", "4c", 0.3183, 0.25, 0.804], ["Sn", "4c", 0.4691, 0.25, 0.3648]], "relaxed_in": "r²SCAN", "starting_structure": "a calculated one from the Materials Project", "slab": {"atoms": 56, "thickness_A": 13.4, "surface_cell": {"a": 4.54, "b": 19.97, "gamma": 90.0}}}, "ground_state": {"method": "r²SCAN", "program": "dft", "energy_above_hull_meV_per_atom": 0, "magnetic_order": "none"}, "notes_on_the_results": {"notes": ["Another cut of this face gives 1.13 J/m²."]}, "run_times": {"this_property": ["The learned potential PET-OMat, first guess at the structure, which DFT may not use (28 atoms): 13 s on 4 vCPUs (Intel Xeon).", "The learned potential PET-OMat, screening and relaxations of candidate slabs, 3 runs (at most 112 atoms): from 1.8 min (1 face) to 4.9 min (13 faces) on 16 vCPUs, summing to 8.9 min.", "r²SCAN relaxation in a fixed cell, 5 runs (cell with vacuum): from 78 s to 2.4 min (both of those: 56 atoms, 16 k-points, 6 steps) on 16 vCPUs (AMD EPYC), summing to 9.0 min.", "r²SCAN single point, 9 runs: from 37 s (28 atoms, 324 k-points) to 3.5 min (56 atoms, 48 k-points, cell with vacuum) on 16 vCPUs, summing to 16 min.", "Together these used 9.1 vCPU-hours.", "These runs were for 5 cuts of its faces together."]}}